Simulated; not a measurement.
{"formula": "Ni9Sn2Ge", "space_group": "P4/mmm", "property": "magnetic moments under pressure", "method": {"name": "r²SCAN, from cells of slightly less and more volume with the shape and atoms relaxed, at 0 K", "program": "dft", "known_error": "In our tests of r²SCAN on three strongly magnetic metals, the net moment's fall with pressure was within 12% of the measured one in two of them, but three times too small in YFe₂, and in 29 crystals whose d ln m/d ln V was 1 or more, another meta-GGA found no magnetic order in half, and typically differed by a factor of two in the rest."}, "notes": ["The values leave out spin–orbit coupling."], "caution": "The crystal's structure or ground state is in some doubt; see the notes after the results.", "structure": {"cell": {"a": 3.646, "c": 10.867}, "sites": [["Ni", "1a", 0, 0, 0], ["Ni", "2e", 0, 0.5, 0.5], ["Ni", "2g", 0, 0, 0.328], ["Ni", "4i", 0, 0.5, 0.1549], ["Sn", "2h", 0.5, 0.5, 0.3286], ["Ge", "1c", 0.5, 0.5, 0]], "relaxed_in": "r²SCAN", "starting_structure": "a calculated one from the Alexandria database"}, "values": {"log_moment_slope_with_log_volume": 3.03, "hydrostatic_bulk_modulus_GPa": 194}, "ground_state": {"method": "r²SCAN", "program": "dft", "energy_above_hull_meV_per_atom": 9, "magnetic_order": "ferromagnetic", "kind_of_order_is_decided_in_this_method": false}, "notes_on_the_results": {"notes": ["With 2% less and more volume (steps of 0.02 in ln V), and the shape and atoms relaxed, in the same magnetic order, the pressure changes by +4.08 and −3.70 GPa, which is a bulk modulus of 194 GPa. Each 1% of volume changes a by 0.34% and c by 0.32%.", "The integral of the spin density's size, which is 0.06 μB per atom, changes by −6.22% when squeezed and by +5.92% when stretched, so d ln m/d ln V is 3.03. The net moment changes by −0.023 and +0.022 μB per formula unit.", "The remaining notes are on the crystal's structure and ground state.", "The magnetic order is undecided, since the lowest states are too close to rank with confidence. DFT often gives a metal weak moments that the real one lacks, so this one's may not be real."]}, "run_times": {"this_property": ["r²SCAN relaxation in a fixed cell, 5 runs (12 atoms, 588 k-points, spin-polarised): from 17 s (1 step) to 29 s (4 steps) on 16 vCPUs (AMD EPYC), summing to 2.0 min."]}}